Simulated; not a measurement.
{"film": "amorphous In–Ga–Zn oxide (In:Ga:Zn = 2:1:1)", "defect": "a proton", "series": "Protons in whole cells of amorphous In–Ga–Zn oxides, from film to film", "method": "Plane-wave PAW DFT in our DFT code, at the one k-point (¼, ¼, ¼) and at the film's own fixed lattice. r²SCAN found the structures, with the middle of a smooth cutoff at 330 eV in the searches and then at 540 eV. HSE06, DD-PBE0 and HISS are single points at those structures, at 510 eV. DD-PBE0 has 1/ε∞ = 0.267 of exact exchange, by the film's calculated ε∞, and HISS is a double range-separated hybrid. An even number of electrons was relaxed without spin, and then tested for a lower magnetic state in r²SCAN, but not in the hybrids. \"HSE06, relaxed\" has each structure converged again in HSE06. The search alone was at the k-point (½, ½, ½). A site is named by the metals about its O in the perfect film. The proton was relaxed from three starts on every O, and from more on the lower ones, with no anneal of the film. The hydride was relaxed in holes throughout the cell, and again about the lowest. A minimum or a hop wasn't kept if its atoms that move over 0.5 Å are 20 or more, and form a chain across the cell, and so join their own images. A glass can relax for good when it's disturbed. So at low or limiting minima the defect was undone and the film relaxed, and any gain of over 0.05 eV was added back there, and at each minimum that is nearer to that film than to the first. That test can miss a gain, so a low site may still owe some of its depth to one. It can also find a gain that a form hadn't taken, which puts that form too high. H⁻ was also searched at a few single sites of the same cell, at (¼, ¼, ¼) and with its hops. The lowest of those forms count too where, after tests for a chain and for a gain, they lie clearly under the others in r²SCAN or in a hybrid's single point. At −1, H was also searched throughout the cell as a hydroxyl beside two electrons that metals trap, mostly by drawing two metals together as the O between them made way. That search was at (¼, ¼, ¼), and passed over any form whose undoing left the glass itself lower. Each such form has its own correction for images. It had no hops, so how fast it arises is unknown. The table's energies are r²SCAN single points at 540 eV on the search's structures. An O's lowest minimum may also be one that the search for hops came upon, and the low sites were searched hardest. The cell's lowest were relaxed again at 540 eV. A linear fit of ours, of the hybrids' energies to interatomic distances, then picked any further minima of charge +1 that a hybrid might put under the lowest, and up to three of those were converged too. One was passed over if it lay in another relaxed film, or if its own or a neighbour's undoing showed a gain in r²SCAN, or by that fit one of over half its depth in a hybrid. No value is the fit's. A formation energy has the Fermi level at the same method's conduction edge, with the atoms at rest, counts O from ½O₂ and H from ½H₂, and has Kumagai and Oba's correction for a charge's images, as the mean over the cell's converged structures at that charge. The level is the Fermi level at which the lowest forms that were found at the two charges tie, wherever they lie in the cell. It's counted from that edge, so one in the gap is negative. Lengths, charges and harmonic wavenumbers are r²SCAN's. In, Ga and Zn count as bonded to O within 2.65, 2.35 and 2.5 Å, and to H within 2.45, 2.2 and 2.25. A bond to O is broken or made if it passes that by 0.15 Å on both sides.", "film's_making": "The film is modelled by 8 cubic, periodic and stoichiometric cells of 171 atoms, with no surface and no hydrogen of their own. A learned potential cooled each from a melt, at 10 K/ps from 1,900 to 700 K, at no pressure. r²SCAN relaxed the cells to zero pressure, though a cube keeps a shear stress of about 1 GPa, and aged them: it put a vacancy (neutral, and +2) or a proton at each O, or a hydride beside each metal atom, relaxed, undid that and relaxed again, and kept any form that was over 0.04 eV lower with no O–O or metal–metal bond. A wider search can still find lower ones. A sputtered or ALD film isn't made so, and its structure may differ.", "known_errors": "In six cells of different compositions, r²SCAN's search for the proton went on with more starts at every O and about 70% more hops, which lowered the lowest site in one, by 0.06 eV. An anneal by a learned potential, of 32 ps at up to 900 K, then led to a deeper site in two, by 0.12 and 0.18 eV (9 and 15% of the long-range barrier), or in all six, by up to 0.5, if changes that span the cell count. None of those cells was of lowered density. Some of a site's depth in a hybrid may be a gain of the film's that r²SCAN lacks. The remaining tests were of defects at single sites in such films. Forms in five compositions were relaxed again in cells eight times as large, in r²SCAN at the lower cutoff and with no new search. Some bare vacancies then gave their electrons to the band, and fell by 0.4 to 1.5 eV (30% of r²SCAN's gap or more), so the small cell can hold forms that a film wouldn't. They were all three neutral ones whose filled level lay within 0.3 eV of the conduction edge, three of 13 from there to 0.7, and seven of nine at +1 within 0.6, but none of 13 deeper forms. With electrons kept at the defect, 39 levels moved by 0.05 eV (root mean square; 4% of that gap), and 81 formation energies by 0.06, but 20 others, in which more than five atoms move over 0.5 Å, by 0.18 (15%). At the same structures, 16 r²SCAN levels differed in VASP by 0.04 eV, and 40 formation energies by 0.07 (root mean squares; 3 and 5% of the gap). From each method's conduction edge, 29 levels lay on average 0.57 eV higher in r²SCAN than in the RPA with G₀W₀'s edge, and 0.40 higher in HSE06 (19 and 14% of G₀W₀'s gap). DD-PBE0's and HISS's differed from the RPA's by 2 and 5% of it (root mean squares), though their gaps are 17% wider. Those tests were made before the hydroxyl was searched at −1. With about twice the starts its energy stayed within 0.05 eV at 17 of 24 sites, fell at six, by up to 0.3 eV (about 25% of r²SCAN's gap), and rose at one, by 0.4. A site then also starts from the whole cell's other minima, which lowered about one in eight, by a median of 0.3 eV and up to 1.2. Others may be missed by as much. In cells eight times as large, 20 forms with two electrons trapped beside one H were relaxed again too. Five of the nine whose filled level lay over r²SCAN's conduction edge or within 0.3 eV of it gave them to the band, but none of 11 deeper ones. With their electrons kept, their levels moved by 0.05 eV (root mean square; 3% of r²SCAN's gap). With the hydroxyl, 13 r²SCAN levels differed in VASP by 0.02 eV (2% of the gap), and 11 lay on average 0.57 eV over the RPA's, HSE06's 0.36 over, DD-PBE0's 0.04 under and HISS's 0.06 over (19, 12, 1 and 2% of G₀W₀'s gap). The correction for images puts its whole charge at the H, which by a model of two point charges lowers its level by about 0.02 eV.", "lab_check": "We found no measured thermodynamic level or formation energy of this defect in an amorphous film, so those and their trends with composition are unchecked. r²SCAN and HSE06 make H a shallow donor in crystalline ZnO, In₂O₃ and β-Ga₂O₃, as H or muonium is observed to be, while DD-PBE0 and HISS put its (+1/−1) level 0.3 eV under β-Ga₂O₃'s conduction edge. In dense amorphous InGaZnO₄ each method makes the lowest H⁺ stabler than the lowest H⁻ up to the conduction edge, in all eight cells, and in HSE06 no neutral atom was stable at any of 58 sites, as measured carriers and muons imply. A hydroxyl beside two trapped electrons, which was searched after that check, is stabler than the cell's lowest H⁺ at the edge in one of them in DD-PBE0 and HISS, and in none in r²SCAN or HSE06. With no bar set, H⁻'s filled level there (at the 50 or so sites where it stood out from the valence band) was on average 27% shallower in HSE06 than a measured state that grows with H but may be OH's, and 3 to 6% deeper in HISS and DD-PBE0. Five of hydrogen's harmonic wavenumbers in crystalline ZnO and In₂O₃ were 5.3% from measured ones in r²SCAN (root mean square, with the stretches' anharmonicity taken out), which just misses our bar of 5%. HSE06's gap of amorphous InGaZnO₄ is 21% under measured ones, and DD-PBE0's and HISS's are 8 to 9% over.", "cell": {"name": "cell 3", "atoms": "In36 Ga18 Zn18 O99", "side_Å": 13.0, "film's_density_g/cm³": 6.1, "defects_per_cm³": "5e+20"}, "table_in_r²SCAN": {"columns": "the O and its metals; and at its lowest minimum, H's distances to that O and to the next in Å, the furthest move of an atom of the film in Å, and the energy. Energies are in eV, over the table's lowest.", "rows": ["72 In2GaZn 0.992 1.68 1.0 1.12", "73 InGa2 0.994 1.74 0.6 1.12", "74 In2Ga 0.989 1.83 0.4 1.51", "75 InGaZn 1.022 1.53 0.9 0.26", "76 GaZn3 0.981 2.00 1.1 0.88", "77 In2Ga 1.005 1.84 0.5 1.18", "78 Ga3 0.993 1.90 0.5 0.87", "79 InZn2 1.006 1.60 0.4 0.44", "80 In2Ga 0.994 1.80 0.3 1.28", "81 In3Ga 1.010 1.54 0.9 1.09", "82 In2Zn 0.970 2.30 1.2 0.30", "83 In2Ga2 0.997 1.72 0.5 0.74", "84 In2GaZn 0.975 2.27 1.2 1.34", "85 In4 1.022 1.57 0.8 0.60", "86 In3Zn 0.994 1.80 0.8 0.73", "87 In2GaZn 1.045 1.58 0.8 1.29", "88 In2GaZn 1.014 1.67 1.1 1.43", "89 InZn3 0.967 2.52 1.1 1.08", "90 InZn3 0.994 1.67 0.5 1.36", "91 InGa2 0.977 2.04 0.3 0.93", "92 In3Zn 0.977 2.22 0.7 0.91", "93 In2Ga2 0.989 1.71 0.7 0.97", "94 In3Ga 0.977 2.13 0.4 1.50", "95 InGaZn 1.005 1.68 0.4 0.80", "96 In2GaZn 0.994 1.73 0.8 0.93", "97 In3 0.991 1.67 0.5 1.06", "98 In2Zn2 0.967 2.60 1.0 0.59", "99 InGa2 1.017 1.72 0.5 0.82", "100 In4 0.991 1.68 0.7 1.18", "101 InGaZn 1.030 1.57 0.4 0.75", "102 InGa2Zn 0.968 2.38 1.1 0.95", "103 In3 1.040 1.49 0.8 0.34", "104 In2Ga2 1.007 1.75 0.4 1.62", "105 In2Ga 1.011 1.56 0.8 0.87", "106 In3 0.969 2.09 0.5 0.74", "107 InGaZn 0.999 1.86 1.9 0.82", "108 InGaZn 0.985 2.10 1.1 0.76", "109 In2Zn 0.978 2.10 0.3 1.21", "110 In2Ga 1.001 1.65 0.9 1.11", "111 In3Ga 1.002 1.69 0.4 0.79", "112 In4 0.985 1.73 0.9 0.44", "113 InGa2Zn 1.023 1.60 0.5 1.06", "114 In2Ga 1.008 1.66 0.3 0.64", "115 In3Zn 0.977 2.06 0.7 1.11", "116 In3Ga 1.005 1.66 0.9 0.88", "117 InGa2 0.987 1.92 0.4 1.14", "118 InGa2 0.971 2.41 0.3 0.85", "119 In4 0.976 2.17 0.5 0.93", "120 InGaZn2 0.976 2.02 0.8 0.78", "121 In2Ga 0.978 1.87 0.3 1.86", "122 In2GaZn 1.001 1.75 0.8 0.66", "123 In3Zn 1.011 1.67 0.6 1.03", "124 In4 0.982 1.84 1.0 1.23", "125 In2GaZn 0.983 1.81 0.7 1.36", "126 In2Ga 0.989 1.78 0.9 0.90", "127 In4 0.988 1.82 0.7 0.64", "128 InGaZn2 0.979 2.17 0.6 1.03", "129 Ga2Zn2 0.987 1.92 0.9 1.75", "130 In2Ga 1.001 1.78 0.6 1.08", "131 In2Zn2 0.987 1.78 0.9 0.41", "132 InGaZn2 0.969 2.45 0.7 1.14", "133 In2GaZn 0.985 1.91 0.5 0.62", "134 In3Ga 1.021 1.59 0.5 0.81", "135 InGaZn2 0.981 2.00 0.9 0.53", "136 InGaZn 0.994 1.77 0.9 0.80", "137 In3Ga 1.013 1.62 0.7 1.37", "138 InGa2Zn 0.995 1.67 0.5 0.98", "139 In3 0.992 1.81 0.7 0.91", "140 GaZn2 0.976 2.23 1.0 0.79", "141 In3Ga 1.032 1.55 0.9 0.86", "142 GaZn2 0.975 2.26 0.9 0.89", "143 In2GaZn 1.008 1.55 0.7 1.03", "144 GaZn3 0.970 2.36 1.6 0.57", "145 In4 0.982 1.89 0.6 1.37", "146 InGaZn 0.997 1.73 0.4 1.36", "147 In2GaZn 0.992 1.76 0.8 1.34", "148 In4 1.008 1.53 0.3 1.74", "149 InGaZn 1.005 1.66 0.4 0.49", "150 In3Zn 0.998 1.65 0.8 0.99", "151 In4 0.979 1.81 0.4 1.17", "152 InGaZn 1.030 1.55 0.3 0.62", "153 In3Zn 0.989 1.79 0.6 0.68", "154 In2Zn2 1.017 1.59 0.4 1.67", "155 In3Zn 0.984 1.87 0.7 0.87", "156 InGaZn2 1.007 1.76 0.8 1.47", "157 In3 0.982 2.02 0.4 0.66", "158 In3 0.973 2.30 0.5 0.99", "159 In2Ga 0.997 1.78 0.7 0.60", "160 In2GaZn 1.056 1.47 1.1 0.53", "161 InGaZn 0.976 2.17 0.8 0.72", "162 InGaZn 0.998 1.73 0.9 0.35", "163 InGaZn 0.984 1.77 1.5 0.00", "164 InGa2 0.975 2.40 0.3 1.19", "165 In2Zn 0.999 1.68 0.7 0.84", "166 In3 0.966 2.69 0.2 0.15", "167 In3 0.967 2.56 0.2 0.46", "168 In2Ga 0.977 2.23 0.8 0.82", "169 In3 0.979 1.97 0.7 0.72", "170 In3Zn 1.023 1.57 0.8 1.05"], "mean_eV": 0.93, "standard_deviation_eV": 0.36, "mean_by_metals_eV": {"InGaZn": "0.64 at 12 sites", "In3": "0.67 at 9 sites", "In2Zn": "0.78 at 3 sites", "In2Zn2": "0.89 at 3 sites", "In3Zn": "0.92 at 8 sites", "InGaZn2": "0.99 at 5 sites", "InGa2Zn": "1.00 at 3 sites", "InGa2": "1.01 at 6 sites", "In4": "1.03 at 9 sites", "In3Ga": "1.04 at 7 sites", "In2GaZn": "1.06 at 11 sites", "In2Ga": "1.08 at 11 sites", "In2Ga2": "1.11 at 3 sites"}}, "cell's_gap_eV": {"r²SCAN": 1.32, "HSE06": 2.39, "DD-PBE0": 3.25, "HISS": 3.36, "HSE06, relaxed": 2.46}, "lowest_at_charge_+1": [{"site": "O 163 (InGaZn)", "its_metals_in_the_perfect_film_(and_how_many_O_each_has)": "Ga at 1.89 Å (5 O), Zn at 1.90 Å (3 O), In at 2.12 Å (6 O)", "hydrogen_is": "a hydroxyl", "hydrogen": [{"nearest_O_Å": 0.984, "next_O_Å": 1.77, "between_those_O_Å": 2.7, "nearest_O's_metals": "Ga at 1.99 Å (5 O), In at 2.17 Å (6 O), Zn at 2.20 Å (4 O)", "Bader_charge_e": 0.62}], "H's_wavenumbers_cm⁻¹": [3338, 1173, 833], "film's_change": {"furthest_move": "Zn by 1.51 Å", "move_over_0.5_Å": "2 Zn and 3 O", "bonds_broken": "2 Zn–O", "bonds_made": "1 Ga–O and 5 Zn–O"}, "atoms_within_3.5_Å_xyz": "H 0.00 0.00 0.00; O -0.86 -0.02 -0.47; O 1.75 -0.14 0.19; O -0.12 2.38 0.37; Ga -1.51 1.83 -0.80; Zn -0.30 0.08 -2.59; In -1.48 -2.10 -0.49; In 1.90 1.94 0.22; Ga 2.07 -1.45 -1.15; O 0.58 -2.55 -0.97; O 1.57 -0.26 -2.55; Ga 2.35 -0.82 1.82; O -0.70 2.06 -2.53; O 1.05 -1.03 3.13", "formation_energy_eV": {"r²SCAN": -1.49, "HSE06": -1.36, "DD-PBE0": -1.02, "HISS": -1.09, "HSE06, relaxed": -1.29}}, {"site": "O 166 (In3)", "its_metals_in_the_perfect_film_(and_how_many_O_each_has)": "In at 2.09 Å (6 O), In at 2.14 Å (6 O), In at 2.14 Å (6 O)", "hydrogen_is": "a hydroxyl", "hydrogen": [{"nearest_O_Å": 0.966, "next_O_Å": 2.68, "between_those_O_Å": 3.2, "nearest_O's_metals": "In at 2.23 Å (6 O), In at 2.30 Å (6 O), In at 2.30 Å (6 O)", "Bader_charge_e": 0.59}], "H's_wavenumbers_cm⁻¹": [3762, 709, 632], "film's_change": {"furthest_move": "In by 0.16 Å"}, "atoms_within_3.5_Å_xyz": "H 0.00 0.00 0.00; O 0.17 -0.39 -0.87; O -2.58 -0.02 0.73; In 2.25 -1.15 -1.13; O 2.18 1.60 0.95; In -0.93 -2.34 -1.39; In -0.22 0.83 -2.78; O 2.69 -1.18 0.94; Ga -2.23 -1.48 1.78; O -1.44 -2.83 0.72; Zn -0.54 3.24 -0.21; O 0.99 -3.09 -0.71; O -1.07 1.98 2.44; Ga 2.61 0.20 2.14; O -0.01 2.76 -1.98; O -2.32 0.90 -2.37; Ga -2.58 1.75 1.44", "formation_energy_eV": {"r²SCAN": -1.34, "HSE06": -1.14, "DD-PBE0": -0.78, "HISS": -0.82, "HSE06, relaxed": -1.06}}], "lowest_H⁻_at_charge_−1,_from_165_starts": [{"hydrogen_is": "H on metal", "hydrogen": [{"nearest_O_Å": 2.546, "its_metals": "Zn at 1.61 Å (3 O), Zn at 1.73 Å (3 O)", "Bader_charge_e": -0.44}], "H's_wavenumbers_cm⁻¹": [1663, 1018, 500], "film's_change": {"furthest_move": "O by 1.50 Å", "move_over_0.5_Å": "7 O, 2 Zn and 1 In", "bonds_broken": "5 In–O and 5 Zn–O", "bonds_made": "6 In–O, 1 Ga–O and 4 Zn–O"}, "atoms_within_3.5_Å_xyz": "H 0.00 0.00 0.00; Zn 0.31 -1.05 -1.19; Zn -0.17 1.64 -0.50; O -1.30 1.86 1.16; In -0.85 0.29 2.47; O -2.42 -0.49 1.21; Ga -2.71 0.91 -0.03; O 1.85 -2.10 -0.63; O -1.85 1.69 -1.53; O 1.26 -0.23 -2.71; O 1.38 2.59 -0.91; O -0.93 -2.58 -1.40; Zn -2.48 -2.02 -0.15; Zn 2.43 1.19 -1.98; O 1.30 2.58 1.83; O 1.04 0.02 3.31", "formation_energy_eV": {"r²SCAN": 1.0, "HSE06": 0.79, "DD-PBE0": 0.4, "HISS": 0.31, "HSE06, relaxed": 0.75}, "notes": ["It came from the search at a single site, whose runs are in that one's record.", "The film doesn't go back once this form is undone, but in r²SCAN stays 1.13 eV over where it began, which could hide a gain of its own."]}, {"hydrogen_is": "H on metal", "hydrogen": [{"nearest_O_Å": 2.435, "its_metals": "In at 1.76 Å (4 O)", "Bader_charge_e": -0.42}], "H's_wavenumbers_cm⁻¹": [1677, 698, 537], "film's_change": {"furthest_move": "O by 0.93 Å", "move_over_0.5_Å": "1 O", "bonds_broken": "1 In–O", "bonds_made": "1 Zn–O"}, "atoms_within_3.5_Å_xyz": "H 0.00 0.00 0.00; In -0.39 0.41 -1.67; O 1.02 -0.01 2.21; In 0.95 1.86 1.34; Ga 1.66 -1.43 1.29; O 2.09 -1.47 -0.52; O -0.71 2.64 0.31; O -2.40 0.86 -1.31; O -0.35 -1.62 -2.40; O 2.14 2.00 -0.36; In 0.30 -2.94 -0.94; O 1.51 0.67 -2.70; O 0.58 -2.93 1.17; O -3.06 -0.50 0.95; In 3.22 0.43 -1.18", "formation_energy_eV": {"r²SCAN": 1.02, "HSE06": 0.82, "DD-PBE0": 0.44, "HISS": 0.4, "HSE06, relaxed": 0.75}, "notes": ["Converging it again in HSE06 moved an atom by 0.7 Å, to another structure, whose energy is the one given."]}, {"hydrogen_is": "H on metal", "hydrogen": [{"nearest_O_Å": 2.603, "its_metals": "In at 1.94 Å (4 O), In at 2.10 Å (5 O)", "Bader_charge_e": -0.48}], "H's_wavenumbers_cm⁻¹": [1212, 806, 707], "film's_change": {"furthest_move": "In by 0.96 Å", "move_over_0.5_Å": "1 In and 2 O", "bonds_broken": "3 In–O", "bonds_made": "1 In–O, 1 Ga–O and 1 Zn–O"}, "atoms_within_3.5_Å_xyz": "H 0.00 0.00 0.00; In 0.03 1.01 -1.66; In -1.02 -1.35 1.24; Ga 2.17 -0.74 1.13; O 1.49 0.67 2.03; O -1.95 1.38 -1.23; O 1.06 -2.26 1.02; O 0.13 -0.95 -2.53; O 2.54 -0.78 -0.67; In 0.87 -2.35 -1.18; O -2.71 -0.14 1.06; O -1.30 -2.64 -0.44; O -0.15 3.12 0.08; In 1.48 2.61 1.34; O -0.58 -0.76 3.16", "formation_energy_eV": {"r²SCAN": 1.04, "HSE06": 0.91, "DD-PBE0": 0.54, "HISS": 0.59, "HSE06, relaxed": 0.9}}], "level_(+1/−1)_with_H⁻_alone_at_−1,_from_the_conduction_edge_eV": {"r²SCAN": 1.24, "HSE06": 1.07, "DD-PBE0": 0.71, "HISS": 0.7, "HSE06, relaxed": 1.02}, "methods_agree_on_its_sign": true, "lowest_hydroxyls_beside_two_trapped_electrons_at_charge_−1,_from_403_starts": [{"hydrogen_is": "a hydroxyl", "hydrogen": [{"nearest_O_Å": 0.975, "next_O_Å": 2.32, "between_those_O_Å": 3.24, "nearest_O's_metals": "Zn at 2.03 Å (4 O), In at 2.12 Å (5 O), In at 2.59 Å (5 O)", "Bader_charge_e": 0.59}], "trapped_electrons": {"of_the_highest_filled_level": "In with 4 O has 23% (and gains 0.71 e), In with 5 O has 13% (and gains 0.32 e)", "closest_of_those_metals": "In–In at 2.81 Å, against 3.28 in the perfect film"}, "H's_wavenumbers_cm⁻¹": [3580, 883, 791], "film's_change": {"furthest_move": "O by 1.36 Å", "move_over_0.5_Å": "8 O", "bonds_broken": "3 In–O and 1 Zn–O", "bonds_made": "3 In–O, 1 Ga–O and 2 Zn–O"}, "atoms_within_3.5_Å_xyz": "H 0.00 0.00 0.00; O -0.55 0.75 0.30; O 0.99 -1.49 -1.48; Zn -2.18 -0.09 1.17; O 2.05 0.21 1.39; In 0.51 1.48 1.99; O -2.16 -0.21 -1.57; O -0.78 -2.62 0.65; In -0.72 -1.17 -2.67; Ga 0.79 -2.90 -0.27; In -1.71 1.85 -1.74; O -1.23 -0.79 2.72; Zn 2.98 1.31 0.21; O -0.24 0.92 -3.23", "formation_energy_eV": {"r²SCAN": 0.71, "HSE06": 0.41, "DD-PBE0": 0.06, "HISS": 0.17, "HSE06, relaxed": 0.36}, "notes": ["Here, in r²SCAN, the highest filled level lies over the conduction edge or within 0.3 eV of it, so in a larger cell the band may take its electrons."]}, {"hydrogen_is": "a hydroxyl", "hydrogen": [{"nearest_O_Å": 0.991, "next_O_Å": 1.73, "between_those_O_Å": 2.71, "nearest_O's_metals": "Ga at 1.87 Å (4 O), Ga at 1.88 Å (4 O)", "Bader_charge_e": 0.63}], "trapped_electrons": {"of_the_highest_filled_level": "In with 3 O has 19% (and gains 0.62 e), In with 4 O has 18% (and gains 0.55 e)", "closest_of_those_metals": "In–In at 2.67 Å, against 3.67 in the perfect film"}, "H's_wavenumbers_cm⁻¹": [3190, 1213, 841], "film's_change": {"furthest_move": "In by 1.53 Å", "move_over_0.5_Å": "2 In and 5 O", "bonds_broken": "4 In–O", "bonds_made": "1 Ga–O and 1 Zn–O"}, "atoms_within_3.5_Å_xyz": "H 0.00 0.00 0.00; O 0.55 0.80 0.22; O -1.25 -1.19 -0.16; Ga 0.00 1.39 1.90; Ga 2.14 0.81 -0.80; O -0.09 0.58 -2.48; In -1.93 -0.19 -1.89; O 2.11 -0.92 -1.50; O -1.71 0.80 2.07; Ga -0.63 -2.78 -0.88; In -2.42 -1.15 1.82; O 1.11 0.49 3.03; O 0.93 -3.25 0.00; Ga 2.58 -2.31 -0.40", "formation_energy_eV": {"r²SCAN": 0.7, "HSE06": 0.35, "DD-PBE0": -0.02, "HISS": 0.07, "HSE06, relaxed": 0.35}}, {"hydrogen_is": "a hydroxyl", "hydrogen": [{"nearest_O_Å": 0.976, "next_O_Å": 1.98, "between_those_O_Å": 2.92, "nearest_O's_metals": "In at 2.15 Å (5 O), Ga at 2.22 Å (5 O), In at 2.42 Å (6 O)", "Bader_charge_e": 0.59}], "trapped_electrons": {"of_the_highest_filled_level": "In with 4 O has 20% (and gains 0.60 e), In with 4 O has 17% (and gains 0.51 e)", "closest_of_those_metals": "In–In at 2.87 Å, against 3.46 in the perfect film"}, "H's_wavenumbers_cm⁻¹": [3523, 979, 794], "film's_change": {"furthest_move": "O by 3.33 Å", "move_over_0.5_Å": "3 O, 1 In and 1 Zn", "bonds_broken": "4 In–O and 1 Zn–O", "bonds_made": "4 In–O and 1 Zn–O"}, "atoms_within_3.5_Å_xyz": "H 0.00 0.00 0.00; O 0.86 -0.12 -0.45; O -1.93 -0.01 0.41; O -1.19 1.42 -1.72; In 0.71 0.98 -2.29; Ga 2.63 -0.85 0.67; O 2.17 0.52 1.77; In -2.01 -2.04 0.65; In 1.24 -2.29 -1.46; O -0.84 -2.77 -0.92; Ga -2.36 1.37 1.57; O 0.42 3.15 -0.24; O 1.89 -2.55 0.56; In -2.76 0.09 -1.68; In 2.02 2.38 0.90; O 0.73 -1.03 -3.03; Ga -1.39 3.09 -0.82", "formation_energy_eV": {"r²SCAN": 0.73, "HSE06": 0.63, "DD-PBE0": 0.29, "HISS": 0.51, "HSE06, relaxed": 0.6}, "notes": ["Here, in r²SCAN, the highest filled level lies over the conduction edge or within 0.3 eV of it, so in a larger cell the band may take its electrons.", "The film doesn't go back once this form is undone, but in r²SCAN stays 1.53 eV over where it began, which could hide a gain of its own."]}], "that_level_with_the_lower_of_H⁻_and_a_hydroxyl_beside_two_trapped_electrons_eV": {"r²SCAN": 1.1, "HSE06": 0.85, "DD-PBE0": 0.5, "HISS": 0.58, "HSE06, relaxed": 0.82}, "methods_agree_on_that_one's_sign": true, "notes": ["The defect was undone at 66 minima of charge +1, and the film gained under 0.05 eV at each."], "run_times": ["rough r²SCAN relaxations of a search, in our DFT code, 184 runs (171 to 172 atoms): 67 to 2,811 s each on 4 vCPUs (AMD EPYC, Intel Xeon).", "r²SCAN single points at the search's sites, with the search for lower states, in our DFT code, 5 runs (172 atoms): 16 to 129 s each on one H200.", "r²SCAN single points at the search's sites, with the search for lower states, in our DFT code (172 atoms): 22 s on one H100.", "r²SCAN relaxation and single point, in our DFT code, 7 runs (172 atoms): 12 to 21 s each on one H200.", "single points in HSE06, DD-PBE0, HISS, with the search for lower states, in our DFT code, 18 runs (171 to 172 atoms): 39 to 57 s each on one H200.", "HSE06 relaxation and single point, in our DFT code, 8 runs (171 to 172 atoms): 20 to 43 s each on one H200.", "r²SCAN relaxation and single point, in our DFT code, 7 runs (171 to 172 atoms): 171 to 751 s each on 8 vCPUs (AMD EPYC, Intel Xeon).", "rough r²SCAN relaxations of a search, in our DFT code (171 atoms): 52 s on 8 vCPUs (AMD EPYC).", "single points in r²SCAN, HSE06, DD-PBE0, HISS, with the search for lower states, in our DFT code (171 atoms): 134 s on one H200.", "single points in HSE06, with the search for lower states, in our DFT code (171 atoms): 36 s on one H200.", "the whole cell's rough r²SCAN force constants, by finite differences, in our DFT code, 15 runs (172 atoms): 128 to 181 s each on one H200.", "r²SCAN saddle search and single point, in our DFT code, 10 runs (172 atoms): 13 to 19 s each on one H200.", "HSE06 saddle search and single point, in our DFT code, 10 runs (172 atoms): 30 to 68 s each on one H200.", "the molecule H₂ in each method, in our DFT code (2 atoms): 179 s on 8 vCPUs (AMD EPYC).", "r²SCAN saddle search and single point, in our DFT code, 8 runs (172 atoms): 302 to 470 s each on 8 vCPUs (AMD EPYC, Intel Xeon).", "single points in HSE06, DD-PBE0, HISS, with the search for lower states, in our DFT code, 11 runs (172 atoms): 40 to 69 s each on one H100.", "HSE06 saddle search and single point, in our DFT code, 8 runs (172 atoms): 33 to 47 s each on one H100.", "the whole cell's rough r²SCAN force constants, by finite differences, in our DFT code, 8 runs (172 atoms): 145 to 191 s each on one H100.", "r²SCAN force constants by finite differences, in our DFT code, 6 runs (172 atoms): 11 to 20 s each on one H200.", "HSE06 relaxation and single point, in our DFT code, 3 runs (172 atoms): 27 to 31 s each on one H100.", "r²SCAN force constants by finite differences, in our DFT code, 3 runs (172 atoms): 325 to 374 s each on 8 vCPUs (AMD EPYC)."]}